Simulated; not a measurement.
{"formula": "Mg(VO)2(PO4)2", "space_group": "C2", "property": "Bader charges", "method": {"name": "r²SCAN+U (U = 1 eV on V), with Bader's analysis of the density", "program": "our DFT code", "known_error": "In our tests on over 100 crystals, our DFT code's and VASP's mean charges of an element differed by 0.01 e in the median, and by about 0.3 e at most, in perchlorates, where our DFT code's match a calculation with all the electrons."}, "notes": ["Sites are numbered by element in the order of the structure's list, and are given only where an element's atoms differ by 0.05 e or more.", "A Bader charge is not an oxidation state: in a salt it's usually smaller, and in an alloy it also counts how the atoms share the space.", "Our own script averages the atoms' charges, and gives any maximum of the density on a bond between two like atoms of a non-metal or metalloid to those atoms.", "The remaining notes are on the crystal's structure and ground state.", "r²SCAN+U can choose the wrong magnetic order, or give one to a crystal that really has none.", "A U can give moments to a compound with one d electron that really has none, as it does the metal SrVO₃, and VO₂, whose ions really pair."], "caution": "The crystal's structure or ground state is in some doubt; see the notes after the results.", "structure": {"cell": {"a": 9.454, "b": 6.238, "c": 6.298, "beta": 94.77}, "sites": [["Mg", "2a", 0, 0, 0], ["V", "4c", 0.2053, 0.7118, 0.7548], ["P", "4c", 0.2445, 0.224, 0.7465], ["O", "4c", 0.1266, 0.1958, 0.1913], ["O", "4c", 0.1438, 0.7368, 0.0571], ["O", "4c", 0.1455, 0.4172, 0.7476], ["O", "4c", 0.15, 0.0219, 0.7655], ["O", "4c", 0.1704, 0.7151, 0.4477]], "relaxed_in": "r²SCAN+U (U = 1 eV on V)", "starting_structure": "a calculated one from the Materials Project"}, "values": {"mean_charges_e": {"Mg": 1.78, "V": 2.18, "P": 3.89, "O": -1.39}, "charges_of_unlike_sites_e": {"O1": -0.94, "O2": -1.54, "O3": -1.46, "O4": -1.54, "O5": -1.49}, "mean_basin_volumes_Å3": {"Mg": 4.9, "V": 8.0, "P": 2.8, "O": 15.7}}, "ground_state": {"method": "r²SCAN+U", "program": "our DFT code", "energy_above_hull_meV_per_atom": 60, "magnetic_order": "ferromagnetic", "kind_of_order_is_decided_in_this_method": false}, "notes_on_the_results": {"notes": ["The remaining notes are on the crystal's structure and ground state.", "The crystal lies 60 meV per atom above another structure of this formula, one built by analogy with a form of NiV₂P₂O₁₀, in space group P2_1/c.", "The magnetic order is undecided, since the lowest states are too close to rank with confidence.", "The gap depends on the order: in r²SCAN+U and on the same k-points, another state, with opposed spins and no net moment, has a gap that is 0.07 eV wider."]}, "run_times": {"this_property": ["Our DFT code, r²SCAN+U single point with Bader charges (15 atoms, 216 k-points, spin-polarised): 43 s on 16 vCPUs (Intel Xeon)."]}}